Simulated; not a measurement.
{"formula": "CaEuBr4", "space_group": "P2/m", "property": "band gap", "method": {"name": "HSE06, without phonons or spin–orbit coupling", "program": "our DFT code", "known_error": "In our tests on three rock-salt chalcogenides of divalent europium, HSE06's gap was 1 to 1.5 eV narrower than the measured one, and we have no test on its other compounds."}, "notes": ["With divalent europium this gap depends on the code: VASP's is usually about 0.3 eV narrower than our DFT code's.", "HSE06 with spin–orbit coupling isn't set up here for magnets.", "Coordinates of k are in the reciprocal axes of the conventional cell.", "The remaining notes are on the crystal's structure and ground state.", "r²SCAN can make the volume of a compound of divalent Eu 5% too small.", "r²SCAN puts europium's filled 4f states too high, so the real gap may be much wider than r²SCAN's.", "r²SCAN+rVV10 can choose the wrong magnetic order, or give one to a crystal that really has none."], "caution": "The crystal's structure or ground state is in some doubt; see the notes after the results.", "values": {"band_gap_eV": 3.34, "gap_type": "direct", "valence_top_at": "Γ", "conduction_bottom_at": "Γ", "least_direct_gap_eV": 3.34, "band_gap_with_spin_orbit_eV": null}, "structure": {"cell": {"a": 6.229, "b": 4.323, "c": 7.524, "beta": 90.24}, "sites": [["Ca", "1a", 0, 0, 0], ["Eu", "1f", 0, 0.5, 0.5], ["Br", "2m", 0.2568, 0, 0.3227], ["Br", "2n", 0.249, 0.5, 0.8439]], "relaxed_in": "r²SCAN+rVV10", "starting_structure": "a calculated one from the Open Quantum Materials Database"}, "ground_state": {"method": "r²SCAN+rVV10", "program": "our DFT code", "energy_above_hull_meV_per_atom": 37, "band_gap_eV": 1.2, "magnetic_order": "ferromagnetic", "kind_of_order_is_decided_in_this_method": false}, "notes_on_the_results": {"notes": ["Both edges belong to the majority spin.", "The conduction bands are as low at the zone-boundary point k = (0, 0.5, 0.5), to within 0.01 eV.", "The remaining notes are on the crystal's structure and ground state.", "The magnetic order is undecided, since the lowest states are too close to rank with confidence.", "The gap depends on the order: in r²SCAN+rVV10 and on the same k-points, another state, with opposed spins and no net moment, has a gap that is 0.09 eV wider."]}, "run_times": {"this_property": ["Our DFT code, HSE06 single point with band energies (6 atoms, 48 k-points, bands at 5 k-points, spin-polarised): 11 s on 16 vCPUs (AMD EPYC)."]}}